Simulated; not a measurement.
{"formula": "Mn4CoNi3Ge4", "space_group": "Pm", "property": "Bader charges", "method": {"name": "r²SCAN, with Bader's analysis of the density", "program": "our DFT code", "known_error": "In our tests on over 100 crystals, our DFT code's and VASP's mean charges of an element differed by 0.01 e in the median, and by about 0.3 e at most, in perchlorates, where our DFT code's match a calculation with all the electrons."}, "notes": ["A Bader charge is not an oxidation state: in a salt it's usually smaller, and in an alloy it also counts how the atoms share the space.", "Our own script averages the atoms' charges, and gives any maximum of the density on a bond between two like atoms of a non-metal or metalloid to those atoms.", "Electrons between the atoms, as in an electride, count as an atom's unless the density has a maximum there.", "The remaining notes are on the crystal's structure and ground state.", "r²SCAN puts the magnetic metals Cr, Fe and Co too low in energy beside many of their compounds, so one that has been made can seem unstable, most of all where that element is among its competing phases.", "r²SCAN can give a metal moments that are too large, or that the real one lacks, and can choose the wrong order.", "r²SCAN's large moments on Mn made several metals' volumes over 5% too large in our tests."], "caution": "The crystal's structure or ground state is in some doubt; see the notes after the results.", "values": {"mean_charges_e": {"Mn": 0.78, "Co": -0.22, "Ni": -0.32, "Ge": -0.48}, "mean_basin_volumes_Å3": {"Mn": 11.5, "Co": 12.5, "Ni": 12.6, "Ge": 15.8}}, "structure": {"cell": {"a": 6.019, "b": 3.739, "c": 7.087, "beta": 89.95}, "sites": [["Mn", "1a", 0, 0, 0], ["Mn", "1a", 0.5037, 0, 0.1415], ["Mn", "1b", 0.0579, 0.5, 0.6434], ["Mn", "1b", 0.5651, 0.5, 0.5022], ["Co", "1a", 0.8738, 0, 0.3818], ["Ni", "1a", 0.3794, 0, 0.7642], ["Ni", "1b", 0.1805, 0.5, 0.2646], ["Ni", "1b", 0.6703, 0.5, 0.8831], ["Ge", "1a", 0.2652, 0, 0.4483], ["Ge", "1a", 0.7646, 0, 0.6994], ["Ge", "1b", 0.2878, 0.5, 0.9483], ["Ge", "1b", 0.7969, 0.5, 0.1964]], "relaxed_in": "r²SCAN", "starting_structure": "a calculated one from the Materials Project"}, "ground_state": {"method": "r²SCAN", "program": "our DFT code", "energy_above_hull_meV_per_atom": 25, "magnetic_order": "antiferromagnetic", "kind_of_order_is_decided_in_this_method": false}, "notes_on_the_results": {"notes": ["The remaining notes are on the crystal's structure and ground state.", "The magnetic order is undecided, since the lowest states are too close to rank with confidence."]}, "run_times": {"this_property": ["Our DFT code, r²SCAN single point with Bader charges (24 atoms, 270 k-points, spin-polarised): 3.6 min on 16 vCPUs (AMD EPYC)."]}}